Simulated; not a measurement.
{"formula": "Sr2H3I", "space_group": "P-3m1", "property": "Bader charges", "method": {"name": "r²SCAN, with Bader's analysis of the density", "program": "our DFT code", "known_error": "In our tests on over 100 crystals, our DFT code's and VASP's mean charges of an element differed by 0.01 e in the median, and by about 0.3 e at most, in perchlorates, where our DFT code's match a calculation with all the electrons."}, "notes": ["A Bader charge is not an oxidation state: in a salt it's usually smaller, and in an alloy it also counts how the atoms share the space.", "Our own script averages the atoms' charges, and gives any maximum of the density on a bond between two like atoms of a non-metal or metalloid to those atoms.", "The values leave out spin–orbit coupling.", "The remaining notes are on the crystal's structure and ground state.", "The gap in r²SCAN is typically 20 to 30% too narrow, by our tests."], "values": {"mean_charges_e": {"Sr": 1.5, "H": -0.74, "I": -0.79}, "mean_basin_volumes_Å3": {"Sr": 18.9, "H": 12.0, "I": 45.5}}, "structure": {"cell": {"a": 4.237, "c": 7.672}, "sites": [["Sr", "2d", "1/3", "2/3", 0.1785], ["H", "1a", 0, 0, 0], ["H", "2d", "1/3", "2/3", 0.8568], ["I", "1b", 0, 0, 0.5]], "relaxed_in": "r²SCAN", "starting_structure": "a calculated one from the Materials Project"}, "ground_state": {"method": "r²SCAN", "program": "our DFT code", "energy_above_hull_meV_per_atom": 2, "magnetic_order": "none"}, "run_times": {"this_property": ["Our DFT code, r²SCAN single point with Bader charges (6 atoms, 375 k-points): 5 s on 4 vCPUs (AMD EPYC)."]}}